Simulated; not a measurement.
{"formula": "MoF3", "space_group": "R-3c", "property": "shifts of the vibrations at Γ with pressure", "method": {"name": "harmonic modes at Γ, from force constants by displacements in r²SCAN+U, in cells with 2% less and more volume, with the shape and atoms relaxed, in the same magnetic order", "program": "The DFT code, with our own scripts for the modes and their slopes", "known_error": "We haven't tested a magnet's slopes against measurement, but in 14 insulators without moments, half of 62 measured slopes, all under 10 cm⁻¹ per GPa, were met within 0.4."}, "notes": ["A Grüneisen parameter is −d ln ν/d ln V, and a slope is that times the frequency over the bulk modulus, both at zero pressure and 0 K.", "In our tests, two codes' Grüneisen parameters differed by up to 0.15 for lines above 170 cm⁻¹, and mostly by up to 0.4 for those from 90 to 150, and none under 90 was compared. For a line near 90 cm⁻¹ that pressure softens fast, they were −5.9 and −4.4.", "Polar modes are taken at their transverse frequencies.", "The remaining notes are on the crystal's structure and ground state.", "The gap in r²SCAN+U may be too narrow, but a U on Mo or W can also open a gap in a crystal that is really a metal.", "r²SCAN+U can choose the wrong magnetic order, or give one to a crystal that really has none."], "values": {"highest_mode_slope_cm-1_per_GPa": -2.3, "highest_mode_gruneisen_parameter": -0.08, "least_gruneisen_parameter_of_modes_from_50_cm-1": -0.25, "modes": [{"frequency_cm-1": 123, "symmetry": "Eg", "allowed_in": "Raman", "gruneisen_parameter": 2.0, "slope_cm-1_per_GPa": 11.0, "kinetic_energy_and_motion": "F 100%"}, {"frequency_cm-1": 183, "symmetry": "Eu", "allowed_in": "infrared", "gruneisen_parameter": -0.25, "slope_cm-1_per_GPa": -2.0, "kinetic_energy_and_motion": "F 94%"}, {"frequency_cm-1": 201, "symmetry": "Eu", "allowed_in": "infrared", "gruneisen_parameter": -0.21, "slope_cm-1_per_GPa": -1.9, "kinetic_energy_and_motion": "Mo 62%, F 38%"}, {"frequency_cm-1": 202, "symmetry": "A2g", "allowed_in": "neither Raman nor infrared", "gruneisen_parameter": 0.56, "slope_cm-1_per_GPa": 5.0, "kinetic_energy_and_motion": "F 100%"}, {"frequency_cm-1": 205, "symmetry": "A1u", "allowed_in": "neither Raman nor infrared", "gruneisen_parameter": 0.57, "slope_cm-1_per_GPa": 5.2, "kinetic_energy_and_motion": "F 59%, Mo 41%"}, {"frequency_cm-1": 218, "symmetry": "A2u", "allowed_in": "infrared", "gruneisen_parameter": -0.04, "slope_cm-1_per_GPa": -0.4, "kinetic_energy_and_motion": "F 82%, Mo 18%"}, {"frequency_cm-1": 246, "symmetry": "A1g", "allowed_in": "Raman", "gruneisen_parameter": 2.36, "slope_cm-1_per_GPa": 26.0, "kinetic_energy_and_motion": "F 100%"}, {"frequency_cm-1": 262, "symmetry": "Eg", "allowed_in": "Raman", "gruneisen_parameter": 1.11, "slope_cm-1_per_GPa": 13.0, "kinetic_energy_and_motion": "F 100%"}, {"frequency_cm-1": 354, "symmetry": "Eu", "allowed_in": "infrared", "gruneisen_parameter": 0.68, "slope_cm-1_per_GPa": 10.8, "kinetic_energy_and_motion": "Mo 51%, F 49%"}, {"frequency_cm-1": 360, "symmetry": "A1u", "allowed_in": "neither Raman nor infrared", "gruneisen_parameter": 1.06, "slope_cm-1_per_GPa": 17.0, "kinetic_energy_and_motion": "Mo 59%, F 41%"}, {"frequency_cm-1": 478, "symmetry": "Eu", "allowed_in": "infrared", "gruneisen_parameter": 0.15, "slope_cm-1_per_GPa": 3.2, "kinetic_energy_and_motion": "F 82%, Mo 18%; stretches Mo–F"}, {"frequency_cm-1": 481, "symmetry": "A2u", "allowed_in": "infrared", "gruneisen_parameter": 0.2, "slope_cm-1_per_GPa": 4.2, "kinetic_energy_and_motion": "F 81%, Mo 19%; stretches Mo–F"}, {"frequency_cm-1": 521, "symmetry": "Eg", "allowed_in": "Raman", "gruneisen_parameter": 0.06, "slope_cm-1_per_GPa": 1.4, "kinetic_energy_and_motion": "F 100%; stretches Mo–F"}, {"frequency_cm-1": 614, "symmetry": "A2g", "allowed_in": "neither Raman nor infrared", "gruneisen_parameter": -0.08, "slope_cm-1_per_GPa": -2.3, "kinetic_energy_and_motion": "F 100%; stretches Mo–F"}], "bulk_modulus_GPa": 22, "percent_change_of_axes_for_1_percent_of_volume": {"a": 0.57, "c": -0.14}}, "structure": {"cell": {"a": 5.187, "c": 14.612}, "sites": [["Mo", "6b", 0, 0, 0], ["F", "18e", 0.3591, 0, 0.25]], "relaxed_in": "r²SCAN+U (U = 2.7 eV on Mo)", "starting_structure": "a measured one from the Crystallography Open Database"}, "ground_state": {"method": "r²SCAN+U", "program": "dft", "energy_above_hull_meV_per_atom": 0, "magnetic_order": "antiferromagnetic"}, "notes_on_the_results": {"notes": ["A separate calculation of its harmonic spectrum, by frozen waves, found no imaginary mode at its own wavevectors."]}, "run_times": {"this_property": ["r²SCAN+U relaxation in a fixed cell, 5 runs (8 atoms, 7×7×7 k-mesh, spin-polarised): from 7 s (2 steps) to 11 s (3 steps) on 16 vCPUs (AMD EPYC), summing to 44 s.", "r²SCAN+U finite-difference Γ-point phonons with their ground state, 3 runs (8 atoms, 108 k-points, spin-polarised): 21 to 32 s each on 16 vCPUs (AMD EPYC), summing to 76 s.", "Together these used 32 vCPU-minutes."]}}